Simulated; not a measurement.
{"formula": "ScZr2Ir3", "space_group": "P-3m1", "property": "Mössbauer parameters", "of": {"nucleus": "193Ir"}, "method": {"name": "r²SCAN", "program": "dft", "known_error": "These runs use's own PAW data, which differ from the ground state's."}, "notes": ["Spin–orbit coupling is left out, which can move the gradients at and beside Ir. In our tests it moved some heavy elements' by next to nothing, and Bi's in Bi₂Se₃ by over half."], "caution": "Some of these results are doubtful; see the notes after them.", "values": {"sites": {"Ir1": {"isomer_shift_mm_per_s": 1.35, "quadrupole_splitting_mm_per_s": -0.03}, "Ir2": {"isomer_shift_mm_per_s": 1.51, "quadrupole_splitting_mm_per_s": 0.01, "Vzz_1e21_V_per_m2": 0.081, "asymmetry": 0, "Vzz_axis": "along c (towards a neighbouring Zr)"}}, "mean_isomer_shift_mm_per_s": 1.46}, "structure": {"cell": {"a": 4.629, "c": 5.667}, "sites": [["Sc", "1a", 0, 0, 0], ["Zr", "2d", "1/3", "2/3", 0.3271], ["Ir", "1b", 0, 0, 0.5], ["Ir", "2d", "1/3", "2/3", 0.8278]], "relaxed_in": "r²SCAN", "starting_structure": "a calculated one from the Alexandria database"}, "ground_state": {"method": "r²SCAN", "program": "dft", "energy_above_hull_meV_per_atom": 84, "magnetic_order": "none"}, "notes_on_the_results": {"notes": ["The parameters are for atoms at rest. Velocities are for the γ ray of 73 keV. The splitting has the sign of eQVzz, for the ground level's tabulated quadrupole moment Q of +751 mb (Stone, IAEA, INDC(NDS)-0833, 2021). A site's number counts its element's sites in the structure's order.", "At Ir1, a coarser mesh of k-points changes the quadrupole splitting by 0.01 mm/s.", "So its gradient, in 10²¹ V/m², isn't given as a value: Vzz = −0.163 along c (towards a neighbouring Sc) and η = 0.", "By Löwdin's projections in the DFT code, Ir1's d orbitals hold 8.07 electrons, and dxy + dx²−y² − (dxz + dyz)/2 − dz² is −0.05, with z along the axis of Vzz; Ir2's d orbitals hold 8.08 electrons, and dxy + dx²−y² − (dxz + dyz)/2 − dz² is +0.02, with z along the axis of Vzz. These counts move charge from anions to cations, so they compare only between sites with like neighbours, and to about 0.03 electron. A positive imbalance makes Vzz more positive, but uneven p orbitals, which aren't counted, often outweigh it.", "The isomer shift is against Ir metal, from the density at the nucleus by a straight line that is fitted to the measured shifts of 7 sites. So few sites make the known error itself unsure, and five of them are complex ions, which we calculated in salts of our own choice."]}, "run_times": {"this_property": ["r²SCAN single point with electric field gradients (6 atoms, 3,888 k-points): 56 s on 4 vCPUs (Intel Xeon).", "r²SCAN single point with electric field gradients on a coarser k-mesh as a check (6 atoms, 2,112 k-points): 26 s on 4 vCPUs (Intel Xeon).", "r²SCAN single point (6 atoms, 972 k-points): 25 s on 4 vCPUs (Intel Xeon).", "Together these used 7.1 vCPU-minutes."]}}